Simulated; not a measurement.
{"formula": "BaMnTeO6", "space_group": "P312", "property": "Raman spectrum", "method": {"name": "harmonic modes at Γ, from force constants by displacements in r²SCAN+U, and Born charges and Raman tensors by perturbation theory in PBEsol, with Placzek's formula for a powder's areas at 532 nm and 300 K, off resonance", "program": "The DFT code, with our own scripts for the modes, their symmetries and their areas", "known_error": "In our tests on 11 magnets with a gap, ten of them with a U, half of 62 measured Raman lines were met within 1.2%, and nine in ten within 3.8%."}, "notes": ["Strongest means of largest area. Widths aren't calculated, and a narrow line may stand taller.", "At third order the DFT code takes a magnet only in a GGA without a U, whose gap is usually far too narrow, and the response may then be several times too large. So the lines' areas, the permittivity and any longitudinal frequency are unsettled, and nothing that rests on them counts as a value.", "Only a few kinds of bond are examined in naming a mode's motion, so it may also stretch others.", "The magnetic order has less symmetry than the atoms, and the modes are averaged over its domains, so any splitting that it causes is left out.", "Scattering by magnons is left out.", "The values leave out spin–orbit coupling.", "The remaining notes are on the crystal's structure and ground state.", "In our tests on oxides, the gap in r²SCAN with a U missed measured ones by 0.5 eV on average, and was about as often too wide as too narrow.", "r²SCAN+U can choose the wrong magnetic order, or give one to a crystal that really has none."], "caution": "Some of these results are doubtful; see the notes after them.", "structure": {"cell": {"a": 5.115, "c": 5.824}, "sites": [["Ba", "1a", 0, 0, 0], ["Mn", "1d", "1/3", "2/3", 0.5], ["Te", "1f", "2/3", "1/3", 0.5], ["O", "6l", 0.0028, 0.386, 0.6854]], "relaxed_in": "r²SCAN+U (U = 1.7 eV on Mn)", "starting_structure": "a calculated one from the Alexandria database"}, "values": {"lines_allowed_by_symmetry": 11, "strongest_line_cm-1": null, "strongest_line_percent_of_area": null, "strongest_line_efficiency_1e-9_per_cm_per_sr": null, "total_efficiency_1e-9_per_cm_per_sr": null, "lines": [{"frequency_cm-1": 94, "symmetry": "E", "area_percent_of_strongest": null, "kinetic_energy_and_motion": "Ba 67%"}, {"frequency_cm-1": 218, "symmetry": "E", "area_percent_of_strongest": null, "kinetic_energy_and_motion": "O 99%"}, {"frequency_cm-1": 302, "symmetry": "A1", "area_percent_of_strongest": null, "kinetic_energy_and_motion": "O 100%"}, {"frequency_cm-1": 327, "symmetry": "E", "area_percent_of_strongest": null, "kinetic_energy_and_motion": "O 79%, Te 20%"}, {"frequency_cm-1": 385, "symmetry": "E", "area_percent_of_strongest": null, "kinetic_energy_and_motion": "Mn 52%, Te 25%, O 23%"}, {"frequency_cm-1": 471, "symmetry": "E", "area_percent_of_strongest": null, "kinetic_energy_and_motion": "O 77%, Mn 23%; stretches Mn–O"}, {"frequency_cm-1": 510, "symmetry": "E", "area_percent_of_strongest": null, "kinetic_energy_and_motion": "O 97%; stretches Mn–O"}, {"frequency_cm-1": 576, "symmetry": "E", "area_percent_of_strongest": null, "kinetic_energy_and_motion": "O 95%; stretches Te–O"}, {"frequency_cm-1": 627, "symmetry": "A1", "area_percent_of_strongest": null, "kinetic_energy_and_motion": "O 100%; stretches Mn–O"}, {"frequency_cm-1": 688, "symmetry": "E", "area_percent_of_strongest": null, "kinetic_energy_and_motion": "O 94%; stretches Te–O"}, {"frequency_cm-1": 694, "symmetry": "A1", "area_percent_of_strongest": null, "kinetic_energy_and_motion": "O 100%; stretches Te–O"}], "optical_modes_by_where_symmetry_allows_them": {"Raman": "3A1", "infrared": "5A2", "Raman and infrared": "8E"}, "mean_electronic_permittivity_in_PBEsol": null}, "ground_state": {"method": "r²SCAN+U", "program": "dft", "energy_above_hull_meV_per_atom": 0, "magnetic_order": "antiferromagnetic"}, "notes_on_the_results": {"notes": ["By the unsettled areas, the line of largest area, at 694 cm⁻¹ and of symmetry A1, has an efficiency of 607 × 10⁻⁹ per cm and steradian, and 62% of the area of all the transverse lines. Together, they have 976 × 10⁻⁹ per cm and steradian.", "In the vibration at 694 cm⁻¹, with the largest move of an atom taken as 0.1 Å, the first-order changes of length include +0.02 Å for Mn–O (1.91 Å long), +0.09 Å for Te–O (1.93 Å long) and −0.08 Å for Ba–O (2.69 Å long).", "With a least direct gap of only 1.73 eV in PBEsol, the Raman strengths are rough, and in our test a gap of 1.2 eV gave ZnO the wrong strongest line. They grow fast as a gap narrows, so any error in the gap shows in them, and a laser of 2.33 eV that is near the real gap, or above it, gives other strengths, by resonance.", "Polar modes are given at their transverse frequencies, with only the Raman area that is scattered within about 15 cm⁻¹ of those. Their longitudinal and oblique waves scatter at other frequencies, up to 705 cm⁻¹, and are left out of the lines, the total and the shares.", "A separate calculation of its harmonic spectrum, by frozen waves, found no imaginary mode at its own wavevectors."]}, "run_times": {"this_property": ["r²SCAN+U finite-difference Γ-point phonons with their ground state (18 atoms, 60 k-points, spin-polarised): 4.9 min on 16 vCPUs (AMD EPYC).", "PBEsol single point, 2 runs (18 atoms, spin-polarised): 27 s (36 k-points) and 47 s (60 k-points) on 4 vCPUs (Intel Xeon).", "PBEsol single point (18 atoms, 150 k-points, spin-polarised): 21 s on 16 vCPUs (Intel Xeon).", "PBEsol DFPT Raman tensors and χ⁽²⁾ with their ground state (18 atoms, 60 k-points, 144-point k-mesh for the field's response in a reduced basis, spin-polarised): 16 min on 16 vCPUs (AMD EPYC).", "PBEsol DFPT permittivity and Born charges with their ground state (18 atoms, 60 k-points, further k-points of its own for the field's response, spin-polarised): 55 s on 16 vCPUs (Intel Xeon).", "PBEsol single point with band energies, 2 runs (18 atoms, 150 k-points, spin-polarised): 17 s (bands at 10 k-points) and 44 s (bands at 67 k-points) on 16 vCPUs (Intel Xeon).", "Together these used 6.2 vCPU-hours."]}}